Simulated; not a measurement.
{"step": "CH2CHC(O)CCHC* → CHCHC(O)CCHC* + H*", "face": "Mo(110)", "about": "Part of a network of reactions for the thermal atomic layer deposition of Mo on itself. The slab was cut from the crystal at rev-vdW-DF2's lattice (a = 3.149 Å), and is 6.7 Å thick, with its lowest 50% of atoms held. In rev-vdW-DF2's tests of this slab with Cl, CO and an adatom, a finer k-mesh than the energies' moved an energy of adsorption by up to 0.03 eV (1.5%), a wider cell (where the site was the same) by 0.02 eV (0.8%), and more held layers by 0.02 eV (0.9%), where the percentages are of those energies' mean size. ", "method": "Plane-wave PAW DFT in our DFT code. rev-vdW-DF2 made the structures and vibrations, from starts that learned potentials proposed, and r²SCAN+rVV10, optB88-vdW and RPBE are single points on those structures. optB88-vdW is close kin to rev-vdW-DF2, so their agreement shows little, and RPBE has no dispersion, so it binds large fragments too weakly. A star marks what is adsorbed. Each fragment is alone in its cell on a clean face, where a film that grows is crowded and rough. Energies are electronic, with no zero-point energy unless they say so. The slab is Mo64, with its lowest 32 atoms held, in a cell of 1.12 nm² by 22.5 Å, with a dipole correction. Its k-mesh is 2×2 shifted for structures and 3×3 for energies, which are extrapolated from a Gaussian smearing of 0.2 eV. Each energy had a search for lower electronic states. rev-vdW-DF2's also tested for a magnet, and the other methods have spin only where it found one. Wavenumbers are with the slab held still, so by the reduced mass the stretch of a bond to one of its atoms is too low, by up to about half where that atom is much the lighter. Reactants and products are each at their lowest found, and apart, from runs that aren't among those timed here. Atoms count as bonded within 1.22 times the sum of their covalent radii plus 0.1 Å, and hollows of different stacking aren't told apart.", "search": "The learned potential PET-MAD began 18 scans and 40 guesses with the bonds half made, and refined the lowest, which it also tried at 24 other places. Another learned potential climbed from 32 copies of the lowest tops. DFT tried 1 of the lowest paths, and a lower one may exist. Moves between sites and conformers are taken to be faster than the step. One calculator jumped between all these structures, which is the likely cause of any warning on its trajectory's energy.", "known_errors": ["Against 15 barriers of small molecules on Ru, Rh, Ir and NiAl, derived from measurements (three are those of functionals that match molecular beams, one of them RPBE), the mean absolute error was 0.41 eV (46% of the mean size) in rev-vdW-DF2, 0.50 (55%) in r²SCAN+rVV10, 0.35 (39%) in optB88-vdW and 0.16 (18%) in RPBE. On average rev-vdW-DF2 put the 7 from the gas 0.56 eV (77%) too low, the 5 splittings on the surface 0.29 eV (31%) too low and the 3 recombinations 0.28 eV (22%) too high. In rev-vdW-DF2, 29 differences between them of over 0.2 eV (0.87 on average) were 58% off, and 86% had the right sign. So rev-vdW-DF2 missed our pass mark (0.2 eV and 25%, with differences under 50% off and 85% right in sign). RPBE met it. Trends between faces are barely tested. No measured case had a halogen, a precursor or a large ligand, or was on Mo or a silicide.", "A random 162 steps were searched again on PET-MAD alone, about three times as hard and from another seed. In rev-vdW-DF2 its top was over 0.1 eV lower (about 14% of a typical barrier) in 24, and that much higher in 11. Only 10 of the lower ones were converged saddles that lead to the products, and those were at most 0.5 eV lower.", "As a test of the program alone, VASP made r²SCAN+rVV10 single points on the same structures for 1099 steps of smaller fragments without spin. Its barriers differed from our DFT code's by a mean 0.004 eV (0.6% of their mean size), and by at most 0.03."], "outcome": "The top is a saddle that was converged on DFT's forces, with a negative curvature along its mode. DFT relaxations from its two sides gave the structures before and after it. Those could stop at 0.05 eV/Å, so either may be a shelf and no true minimum.", "top_above_the_reactants_eV": {"rev-vdW-DF2": 0.52, "r²SCAN+rVV10": 0.52, "optB88-vdW": 0.62, "RPBE": 0.6, "range": "0.10 eV, 18% of their mean size (0.10 eV without RPBE)"}, "reaction_energy_eV": {"rev-vdW-DF2": -0.54, "r²SCAN+rVV10": -0.62, "optB88-vdW": -0.47, "RPBE": -0.45, "range": "0.17 eV, 33% of their mean size (0.15 eV without RPBE)", "signs": "agree"}, "rates": {"about": "By transition-state theory, at kT/h over the highest in free energy of the top and the two sides, with no tunnelling, diffusion or count of equivalent paths. Where two fragments meet, a constant is per site, and is to be multiplied by both coverages. The adsorbate's atoms vibrate harmonically on a rigid slab, with imaginary modes and those under 50 cm⁻¹ raised to that, which understates the entropy of what is loosely bound.", "°C": [200, 300, 400], "forward": {"rev-vdW-DF2_zero_point_change_to_the_top_eV": -0.16, "rev-vdW-DF2_prefactor_over_the_top_at_300_°C_per_s": "7.6e+12", "log10_rate_constant_per_s": {"rev-vdW-DF2": [8.9, 9.7, 10.2], "r²SCAN+rVV10": [9.0, 9.7, 10.3], "optB88-vdW": [7.9, 8.8, 9.5], "RPBE": [8.1, 9.0, 9.6], "range": [1.1, 0.9, 0.8], "range_without_RPBE": [1.1, 0.9, 0.8]}}, "backward": {"rev-vdW-DF2_zero_point_change_to_the_top_eV": -0.02, "rev-vdW-DF2_prefactor_over_the_top_at_300_°C_per_s": "1.4e+13", "log10_rate_constant_per_s": {"rev-vdW-DF2": [1.9, 3.9, 5.3], "r²SCAN+rVV10": [1.3, 3.4, 4.9], "optB88-vdW": [1.7, 3.7, 5.2], "RPBE": [2.1, 4.1, 5.4], "range": [0.8, 0.7, 0.5], "range_without_RPBE": [0.6, 0.5, 0.4]}}}, "in_rev-vdW-DF2": {"apart": {"CH2CHC(O)CCHC*": "C to 3 Mo (×3); C to 1 Mo; O to 2 Mo; C to 2 Mo (×2)", "CHCHC(O)CCHC*": "C to 3 Mo (×2); C to 2 Mo (×4); O to 2 Mo", "H*": "H to 3 Mo"}, "along_the_path": {"before": {"eV_against_the_top_on_the_structures_mesh": -0.51, "parting_C9–H11_Å": 1.1, "bonded": "C to 3 Mo (×3); C to 1 Mo; O to 2 Mo; C to 2 Mo (×2)"}, "top": {"eV_against_the_top_on_the_structures_mesh": 0.0, "parting_C9–H11_Å": 1.48, "bonded": "C to 3 Mo (×2); C to 2 Mo (×4); O to 2 Mo; H to 1 Mo"}, "after": {"eV_against_the_top_on_the_structures_mesh": -1.07, "parting_C9–H11_Å": 3.22, "bonded": "C to 3 Mo (×2); C to 2 Mo (×4); O to 2 Mo; H to 3 Mo"}}, "at_the_top": {"bonds_to_the_slab_Å": {"C1–Mo(s)": [2.0, 2.11, 2.33], "C2–Mo(s)": [2.46, 2.52], "C4–Mo(s)": [2.17, 2.23], "C5–Mo(s)": [2.27, 2.67], "O6–Mo(s)": [2.11, 2.19], "C7–Mo(s)": [2.36, 2.52], "C9–Mo(s)": [2.3, 2.34, 2.35], "H11–Mo(s)": [1.87]}, "own_bonds_Å": {"C1–C2": 1.44, "C2–C4": 1.46, "C4–C5": 1.43, "C5–O6": 1.38, "C5–C7": 1.48, "C7–C9": 1.51}, "bader_charge_e": -2.95, "bader_charges_e": {"C1": -0.84, "C2": -0.16, "C4": -0.46, "C5": 0.39, "O6": -1.09, "C7": -0.23, "C9": -0.56}, "work_function_eV": {"clean": 4.84, "with_it": 4.49}, "d_band_centre_of_the_bonded_atoms_when_clean_eV": -0.21, "largest_move_of_a_slab_atom_Å": 0.22, "wavenumbers_cm-1": "1001i 164 186 250 269 320 345 373 396 430 466 497 513 554 577 619 681 769 790 831 888 997 1042 1049 1132 1162 1221 1235 1319 1567 2922 2956 2975", "structure_Å": "C1 0.00 0.00 1.37; C2 1.10 -0.69 1.99; H3 1.64 -0.29 2.87; C4 1.06 -2.13 1.72; C5 2.19 -2.97 1.95; O6 2.01 -4.32 1.74; C7 3.57 -2.47 2.02; H8 3.76 -1.70 2.78; C9 4.67 -3.45 1.70; H10 5.11 -3.94 2.59; H11 5.95 -2.73 1.52; Mo(s) -0.42 -1.89 0.07; Mo(s) -1.35 0.76 0.11; Mo(s) 1.45 0.75 0.02; Mo(s) 2.44 -1.68 0.11; Mo(s) 3.34 -4.55 0.12; Mo(s) 0.53 -4.37 0.12; Mo(s) 5.10 -1.85 0.11; Mo(s) 6.00 -4.45 0.03"}}, "run_times": ["a search for a fragment's poses with the learned potential PET-MAD (75 atoms): 364 s on 16 vCPUs (AMD EPYC).", "a search for a step's saddles with the learned potential PET-MAD (75 atoms): 346 s on 16 vCPUs (AMD EPYC).", "rev-vdW-DF2 search for a saddle and its ends in our DFT code, with the learned potential PET-MAD choosing the steps (75 atoms): 659 s on 16 vCPUs (AMD EPYC).", "rev-vdW-DF2 relaxation of a slab in our DFT code (64 atoms): 29 s on 16 vCPUs (AMD EPYC).", "rev-vdW-DF2 single point on a slab in our DFT code, with a search for lower electronic states, 3 runs (64 to 75 atoms): 19 to 439 s each on 16 vCPUs (AMD EPYC).", "r²SCAN+rVV10 single point on a slab in our DFT code, with a search for lower electronic states, 2 runs (64 to 75 atoms): 123 to 171 s each on 16 vCPUs (AMD EPYC).", "optB88-vdW single point on a slab in our DFT code, with a search for lower electronic states, 2 runs (64 to 75 atoms): 37 to 63 s each on 16 vCPUs (AMD EPYC).", "RPBE single point on a slab in our DFT code, with a search for lower electronic states, 2 runs (64 to 75 atoms): 32 to 51 s each on 16 vCPUs (AMD EPYC).", "searches for saddles and their ends with a learned potential, and not DFT (75 atoms): 18 s on one shared H100.", "rev-vdW-DF2 force constants of an adsorbate by finite differences in our DFT code, 2 runs (75 atoms): 549 to 684 s each on 16 vCPUs (AMD EPYC)."]}